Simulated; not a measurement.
{"formula": "C8H12Br2O4", "space_group": "P2_1/c", "property": "orbital make-up of the electronic states", "method": {"name": "r²SCAN+rVV10, with Löwdin's projections of the states", "program": "our DFT code", "known_error": "In our tests on 61 crystals, our DFT code and VASP agreed within 0.05 eV on a centre and 1 point on a share nine times in ten, but another choice of orbitals often changes a share by 10 to 60% of itself, and typically moves a centre by 0.1 eV, or by 0.3 for an early metal's d and 0.7 for a metal's p."}, "notes": ["Our DFT code projects the states on free atoms' orbitals, made orthogonal by Löwdin's method, and our own script averages over energy, so counts and shares are approximate.", "A shell's centre is the mean energy of the middle 80% of its filled states, over all its element's atoms, and its marks are the means around their 10% and 90% points. Its count includes its share of the bonds, so a formally empty shell has one too.", "What a shell has below the lowest energy that is counted, as in the 2s bands of N, O and F, is left out, so its count can be short.", "Energies are from the valence-band top, and states are counted down to −12 eV. A shell may have gaps between its marks, so its centre is a mean and needn't be a level. Weight in a distant band can pull a mark far out, and the centre too.", "The shares of the highest filled and the lowest empty state are means over any states that are degenerate with them. Those within 0.3 eV can differ, since a flatter band nearby can outweigh that state.", "The rest of the states lies in shells that aren't named, such as most elements' outer s, or in no orbital, as between the atoms.", "These states are calculated without spin–orbit coupling, which would split Br 4p.", "The remaining notes are on the crystal's structure and ground state.", "In a crystal of molecules, the gap in r²SCAN+rVV10 was typically 35 to 45% narrower than by G₀W₀ in our tests."], "structure": {"cell": {"a": 4.365, "b": 11.834, "c": 10.459, "beta": 90.84}, "sites": [["C", "4e", 0.0575, 0.0017, 0.3161], ["C", "4e", 0.0706, 0.0411, 0.4532], ["C", "4e", 0.2302, 0.0796, 0.2286], ["C", "4e", 0.2939, 0.1398, 0.0171], ["H", "4e", 0.0561, 0.6211, 0.0456], ["H", "4e", 0.1754, 0.0119, 0.7186], ["H", "4e", 0.1817, 0.124, 0.9256], ["H", "4e", 0.3072, 0.0609, 0.4805], ["H", "4e", 0.2836, 0.2291, 0.0417], ["H", "4e", 0.5322, 0.1122, 0.0167], ["O", "4e", 0.1243, 0.0745, 0.1089], ["O", "4e", 0.4451, 0.1373, 0.2637], ["Br", "4e", 0.2585, 0.6476, 0.7928]], "relaxed_in": "r²SCAN+rVV10", "starting_structure": "a measured one from the Crystallography Open Database"}, "values": {"filled_shells": {"C 2p": {"electrons_per_atom": 2.7, "centre_eV": -4.54, "lower_mark_eV": -8.0, "upper_mark_eV": -1.9}, "H 1s": {"electrons_per_atom": 0.7, "centre_eV": -4.62, "lower_mark_eV": -9.6, "upper_mark_eV": -1.7}, "O 2p": {"electrons_per_atom": 4.4, "centre_eV": -3.28, "lower_mark_eV": -7.0, "upper_mark_eV": -0.4}, "Br 4p": {"electrons_per_atom": 5.1, "centre_eV": -1.08, "lower_mark_eV": -4.1, "upper_mark_eV": -0.2}}, "shares_within_0.3_eV_of_the_valence_band_top_percent": {"O 2p": 46, "Br 4p": 40, "C 2p": 10, "H 1s": 2, "the rest": 2}, "shares_within_0.3_eV_of_the_conduction_band_bottom_percent": {"C 2p": 41, "Br 4p": 25, "O 2p": 21, "H 1s": 2, "the rest": 11}, "shares_of_the_highest_filled_state_percent": {"O 2p": 51, "Br 4p": 32, "C 2p": 13, "H 1s": 1, "the rest": 3}, "shares_of_the_lowest_empty_state_percent": {"C 2p": 41, "Br 4p": 26, "O 2p": 20, "H 1s": 2, "the rest": 11}}, "ground_state": {"method": "r²SCAN+rVV10", "program": "our DFT code", "energy_above_hull_meV_per_atom": 206, "magnetic_order": "none"}, "notes_on_the_results": {"notes": ["The remaining notes are on the crystal's structure and ground state.", "Its volume ends 7% smaller than in the measured structure from which it began. The calculation leaves out thermal and zero-point expansion."]}, "run_times": {"this_property": ["Our DFT code, r²SCAN+rVV10 single point with density of states (52 atoms, 54 k-points, 390-point k-mesh for the density of states): 76 s on 16 vCPUs (AMD EPYC)."]}}